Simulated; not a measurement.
{"property": "capture of carriers at a defect's level", "host": "β-Ga₂O₃", "formula": "Ga2O3", "space_group": "C2/m", "defect": "Be on a site of Ga next to C on a site of O", "symbol": "Be_Ga–C_O", "level": "(+2/+1)", "lies_on": "site 1 of Ga's 2 kinds (4 O at a mean 1.84 Å in the crystal) and site 3 of O's 3 kinds (3 Ga at a mean 1.87 Å in the crystal)", "method": "Every value is calculated by DFT, and not measured, in our plane-wave PAW DFT code. Each is under its method's name: the screened hybrid HSE06; DD-r²SCAN, which is r²SCAN with a share of 1/ε∞ = 0.265 of unscreened exact exchange; the middle-range hybrid HISS; or plain r²SCAN, whose gap is too narrow. The cell has 170 sites, on r²SCAN's lattice, with one mean-value k-point and smooth cutoffs centred on 510 eV (HSE06 and HISS) and 540 eV (DD-r²SCAN and r²SCAN). Each charge's start came from a search of many sites, shapes and spins in r²SCAN and HSE06, on an earlier build. HSE06 relaxed those starts. To find two states that a downhill path joins, one charge's structure is then given the other charge and relaxed. Each method relaxed both states at those spins, and followed each along the line through the minima, with closed shells kept unpolarised. Lower electronic states were searched for at both minima's structures, and not at the other points. The points take a looser SCF tolerance than the default, which moved a test's energy by under 0.2 meV. Where the carrier leaves its orbital on the defect, the difference of the two curves is extended as a straight line. Levels have Kumagai and Oba's correction (Phys. Rev. B 89, 195205), and count from that method's own band edges. The ions beyond the cell are added, as a second vibration that a point charge displaces, to the relaxation energies, Huang–Rhys factors, light, barriers and cross-sections. Cross-sections follow Alkauskas, Yan and Van de Walle (Phys. Rev. B 90, 075202), on each method's anharmonic curves. All take HSE06's electron–phonon coupling with the bands within 26 meV of the edge, uncorrected for the cell's charge, and a point charge's Sommerfeld factor at HSE06's harmonic mean mass. That analysis is by our own code. There is no spin–orbit coupling, dispersion term, vibrational entropy or narrowing of the gap by vibrations.", "lab_check": {"result": "This kind missed most of the marks that were set before it was compared with measurements. Only its levels passed. The figures are HSE06's, mostly for Si, Ge and GaN, and no gate oxide or silicon nitride was checked.", "levels": "Passed in HSE06 and DD-r²SCAN, and missed in the other two. 55 of 57 were found, and missed by 0.13 eV on average (10% of the gap), and by up to 0.67. DD-r²SCAN's missed by 0.13, HISS's by 0.18 and r²SCAN's by 0.28. Differences within a host missed by 0.14 eV, which is 90% of their mean size, though those over 0.2 eV had the right sign in 93% of pairs. The only three in oxides (Ga₂O₃ and ZnO) were all about 0.4 eV too shallow (34 to 71% of their depth). HSE06's gaps of GaN and AlN are 8% too narrow, and the other hybrids' 5 to 16% too wide. Oxides' gaps may be further off.", "relaxation_energies": "Missed. 20 were too large by 0.17 eV on average (53% of the measured mean), as an offset and not a factor, and the other hybrids' were larger still. In GaN about 0.07 eV of that comes from how the measured ones are defined. Changes within a host were good to 28%, and those over 0.1 eV had the right sign in 96% of pairs. Ten phonon energies were 37% too low, largely as they leave out the ions beyond the cell.", "light": "Missed. All 16 energies were too low, by 0.45 eV on average (17%; DD-r²SCAN's missed by 12% and HISS's by 11%) and by up to 1.3 in ZnO, though changes over 0.2 eV within a host all had the right sign. Ten widths in GaN were within 11% on average, but their order was unreliable.", "cross_sections": "Missed badly. 30 of 44 got a value. The 16 that release under three times their relaxation energy were off by a median factor of 10, and by up to 10⁵. The other 14 were off by a median factor of about 6,000, and by up to 10¹⁰ or more, nearly all too low, as were all 7 at attractive centres.", "barriers": "Missed. The cross-sections' own had a value for only 11, which missed by 0.02 eV on average, or as much as their size. Of the 16 classical barriers on the curves, 8 were under 0.1 eV, and the rest were 0.12 to 2.3 eV. So a high barrier or a small cross-section here doesn't show that the real capture is slow."}, "known_error": "A random sample, of 69 levels of 25 defects, was repeated in HSE06 in a cell about twice as large, at one k-point. In gaps over 2 eV the levels moved by 0.3% of the gap on average, the relaxation energies by 1.5% of their mean and the barriers by 5% of theirs. In narrower gaps those were 1.3%, 7% and 27%, the last mostly in a few cases. Cross-sections typically moved under twofold, but at worst by over 10⁵ (in Ge). By the later, fuller set of those repeats, about one in nine distances between the minima, and one in seven Huang–Rhys factors, moved by 10% or more. Searching 26 crossings in all coordinates changed their barriers by about 20% of their mean, and lowered 5 by over 0.1 eV. In a small cell, VASP's HSE06 repeated 172 sums of the two relaxation energies to 0.3% of their mean in the wider gaps, and to 0.5% in the narrower. In one more it ended in another electronic state, and was 55% higher. A barrier that rests on an extended curve is rough. Searching 61 defects again, with three times the random moves, found a lower state at 7 of their 183 stable charges (4%).", "definitions": "Q is the mass-weighted distance along the straight line from the higher charge's minimum (x = 0) to the lower's (x = 1). A charge's relaxation energy is its energy at the other's structure above its own minimum. Its phonon energy is from the cell's curvature along Q about that minimum, and its Huang–Rhys factor counts the phonons in its relaxation. A barrier on the curves is the least classical energy at which the two states meet, with the carrier at its band's edge. Tunnelling or a crossing off the line can make a real activation energy far lower, and a repulsive centre's field adds to it. Marcus's is (released − λ)²/4λ, for the mean relaxation energy λ, where the two are within twofold. A capture is inverted if it releases more than the final charge's relaxation energy. Light's energies are vertical ones, between the level and that band's edge. They're given where they lie in the gap and both charges keep the carrier on the defect, and don't show that it glows. A width is at half height, for a Gaussian. It takes one vibration along the line for all those in the cell, and so is narrower than they would give wherever soft and stiff ones both take part. A cross-section is for direct capture by many phonons alone, into one final structure, and is the coefficient over √(3kT/m), with the density-of-states mass. It leaves out capture through excited or hydrogen-like states, other vibrations, Auger capture and light, so a real one can be far larger. The carrier is taken to be in its band, though many oxides trap holes by themselves. A host's atom between the sites, with an empty site beside it, has sometimes just swung aside by about 1 Å, with its bonds whole. A small v is a vacancy.", "notes_with_values_in_HSE06_unless_they_name_another_method": ["In this host HSE06 traps a hole with no defect, about 0.24 eV from its band's edge. So a defect binds one only by as much as its level is deeper than that.", "Some of these results are doubtful; see the notes after them."], "band_gap_eV": {"HSE06": 4.21, "DD-r²SCAN": 5.54, "HISS": 5.39, "r²SCAN": 3.02}, "level_above_valence_band_eV": {"HSE06": 2.3, "DD-r²SCAN": 3.08, "HISS": 2.94, "r²SCAN": 1.49}, "distance_between_the_minima_u½Å": {"HSE06": 2.26, "DD-r²SCAN": 2.23, "HISS": 2.24, "r²SCAN": 2.2}, "longest_move_of_an_atom_Å": {"HSE06": 0.21, "DD-r²SCAN": 0.19, "HISS": 0.19, "r²SCAN": 0.19}, "part_of_each_relaxation_energy_from_ions_beyond_the_cell_eV": 0.3, "states": [{"charge": 2, "net_spin_μB": 1, "structure_in_HSE06": "One Be lies 0.99 Å from a 4-fold site of Ga, with 2 O at 1.49 to 1.51 Å and 1 C at 1.86 Å. One C lies between the sites, with 1 O at 1.19 Å, 1 Be at 1.86 Å and 1 Ga at 2.15 Å. A 3-fold site of O is empty, 2.25 Å from the Be and 1.26 Å from the C. Those two atoms are 1.86 Å apart. Of the host's other atoms, these have drawn apart: Ga–O from 1.94 to 2.72 Å.", "relaxation_energy_eV": {"HSE06": 1.29, "DD-r²SCAN": 1.37, "HISS": 1.42, "r²SCAN": 1.15}, "phonon_energy_meV": {"HSE06": 38, "DD-r²SCAN": 40, "HISS": 41, "r²SCAN": 37}, "Huang_Rhys_factor": {"HSE06": 30.0, "DD-r²SCAN": 30.0, "HISS": 31.0, "r²SCAN": 27.0}}, {"charge": 1, "net_spin_μB": 0, "structure_in_HSE06": "One Be lies 0.79 Å from a 4-fold site of Ga, with 2 O at 1.52 to 1.54 Å and 1 C at 1.69 Å. One C lies between the sites, with 1 O at 1.26 Å, 1 Be at 1.69 Å and 1 Ga at 2.04 Å. A 3-fold site of O is empty, 2.16 Å from the Be and 1.26 Å from the C. Those two atoms are 1.69 Å apart. Of the host's other atoms, these have drawn apart: Ga–O from 1.94 to 2.59 Å.", "relaxation_energy_eV": {"HSE06": 1.42, "DD-r²SCAN": 1.49, "HISS": 1.54, "r²SCAN": 1.3}, "phonon_energy_meV": {"HSE06": 46, "DD-r²SCAN": 48, "HISS": 49, "r²SCAN": 44}, "Huang_Rhys_factor": {"HSE06": 28.0, "DD-r²SCAN": 29.0, "HISS": 29.0, "r²SCAN": 26.0}}], "electron_capture": {"reaction": "Be_Ga–C_O(+2) + e⁻ → Be_Ga–C_O(+1)", "centre": "attractive", "energy_released_eV": {"HSE06": 1.91, "DD-r²SCAN": 2.47, "HISS": 2.46, "r²SCAN": 1.53}, "barrier_rests_on_an_extended_curve_in": "r²SCAN", "barrier_on_the_curves_eV": {"HSE06": 0.04, "r²SCAN": 0.01}, "Marcus's_barrier_eV": {"HSE06": 0.06, "DD-r²SCAN": 0.19, "HISS": 0.16, "r²SCAN": 0.02}, "emitted_light_eV": {"HSE06": 0.48, "DD-r²SCAN": 0.98, "HISS": 0.91, "r²SCAN": 0.23}, "its_width_at_0_K_eV": {"DD-r²SCAN": 0.64, "HISS": 0.66}, "absorbed_light_that_frees_the_carrier_eV": {"HSE06": 3.19, "DD-r²SCAN": 3.84, "HISS": 3.88, "r²SCAN": 2.68}, "direct_multiphonon_cross_section_at_300_K_cm²": {"HSE06": 1.6e-14, "DD-r²SCAN": 8.6e-16, "HISS": 1.6e-15, "r²SCAN": 3.3e-14}, "its_range_among_the_hybrids_in_decades": 1.3, "in_HSE06": {"coupling_eV_per_u½Å": 0.023, "coupling_taken_at": "Be_Ga–C_O(+1)", "Sommerfeld_factor_at_300_K": 15.0, "coefficient_at_300_K_cm³_per_s": 3.6e-07, "cross_section_cm²": {"150 K": 2.5e-14, "450 K": 1.3e-14}, "its_activation_energy_near_300_K_eV": -0.01}}, "hole_capture": {"reaction": "Be_Ga–C_O(+1) + h⁺ → Be_Ga–C_O(+2)", "centre": "repulsive", "energy_released_eV": {"HSE06": 2.3, "DD-r²SCAN": 3.08, "HISS": 2.94, "r²SCAN": 1.49}, "barrier_on_the_curves_eV": {"r²SCAN": 0.03}, "Marcus's_barrier_eV": {"HSE06": 0.17, "DD-r²SCAN": 0.47, "HISS": 0.36, "r²SCAN": 0.01}, "emitted_light_eV": {"HSE06": 1.01, "DD-r²SCAN": 1.71, "HISS": 1.51, "r²SCAN": 0.34}, "its_width_at_0_K_eV": {"HSE06": 0.59, "DD-r²SCAN": 0.61, "HISS": 0.63}, "absorbed_light_that_frees_the_carrier_eV": {"HSE06": 3.72, "DD-r²SCAN": 4.56, "HISS": 4.48, "r²SCAN": 2.79}, "doubts_on_the_cross_section": "A point charge overstates the repulsion of so heavy or weakly screened a carrier.", "direct_multiphonon_cross_section_at_300_K_cm²": {"HSE06": 2.7e-22, "DD-r²SCAN": "under 1e-24", "HISS": 2.3e-24, "r²SCAN": 2.9e-20}, "in_HSE06": {"coupling_eV_per_u½Å": 0.014, "coupling_taken_at": "Be_Ga–C_O(+2)", "Sommerfeld_factor_at_300_K": 1.4e-05, "coefficient_at_300_K_cm³_per_s": 1.6e-15, "cross_section_cm²": {"150 K": 4e-24, "450 K": 3.1e-21}, "its_activation_energy_near_300_K_eV": 0.16}}, "agreement_between_methods": {"the_level_lies": {"in the gap's upper half": "HSE06, DD-r²SCAN and HISS", "in the gap's lower half": "r²SCAN"}, "the_lower_barrier_on_the_curves_is": {"the electron's": "HSE06, DD-r²SCAN and HISS", "neither, within 0.05 eV or both too high": "r²SCAN"}, "the_electron's_capture_is": {"inverted": "HSE06, DD-r²SCAN, HISS and r²SCAN"}, "the_hole's_capture_is": {"inverted": "HSE06, DD-r²SCAN, HISS and r²SCAN"}, "range_of_λ_among_the_hybrids_as_percent_of_its_mean": 9}, "atoms_in_HSE06": {"orbital_that_takes_the_carrier": "By Löwdin's projections at x = 0.5 and one k-point, which can make like atoms differ, it has 44% on C1 (mostly p), 18% on O1 (mostly p) and 11% on Ga1 (mostly p), and 1% on the half of the atoms that is furthest from the defect.", "bonds_and_near_distances_that_change_most_Å_from_+2_to_+1": ["Ga3–O1 2.178 → 1.970", "Be1–C1 1.861 → 1.689", "Ga1–C1 2.150 → 2.038", "O1–C1 1.189 → 1.264", "Ga1–O6 1.841 → 1.906", "Ga3–O7 2.019 → 2.081"], "columns": "atom | place at x = 0, in Å from the defect's middle | move to x = 1, in Å | moments at x = 0 and 1, in μB | Bader charges likewise", "nearest_atoms": ["Be1 | -0.34 1.10 0.62 | -0.03 -0.07 -0.19 | 0.08 0.00 | 1.73 1.72", "C1 | -0.27 -0.25 -0.65 | 0.03 0.01 -0.02 | 0.39 0.00 | 0.52 0.03", "O1 | -0.65 0.25 -1.66 | 0.06 -0.05 -0.14 | 0.21 0.00 | -1.23 -1.25", "O2 | 0.55 2.19 0.12 | -0.01 0.03 0.06 | 0.03 0.00 | -1.49 -1.48", "O3 | -1.71 0.76 1.16 | -0.01 0.04 0.01 | 0.03 0.00 | -1.48 -1.47", "Ga1 | -0.54 -2.37 -0.37 | 0.09 0.12 -0.03 | 0.11 0.00 | 1.86 1.74", "Ga2 | 2.77 -0.85 0.39 | -0.02 0.00 0.00 | 0.00 0.00 | 2.00 2.00", "O4 | 0.03 2.14 2.76 | -0.01 0.04 0.07 | 0.00 0.00 | -1.35 -1.34", "O5 | -0.86 -2.45 -2.16 | -0.06 -0.06 -0.01 | 0.04 0.00 | -1.32 -1.34", "Ga3 | -0.45 -1.03 -3.42 | -0.03 -0.01 0.08 | 0.02 0.00 | 2.05 2.04", "O6 | -1.73 -2.34 1.03 | 0.01 -0.01 -0.01 | 0.02 0.00 | -1.33 -1.34", "O7 | -0.30 0.65 -4.52 | -0.01 0.01 -0.01 | 0.00 0.00 | -1.34 -1.34"]}, "curves_in_HSE06": {"columns": "x | Q in u½Å | the cell's energy in eV above its own minimum, of Be_Ga–C_O(+2) | of Be_Ga–C_O(+1). Brackets mark a point that the curve leaves out, as one charge's electrons are changing their state there or before it, and a dash one that wasn't obtained.", "points": ["-1.87 | -4.22 | (2.424) | –", "-1.33 | -3.00 | 1.379 | (3.841)", "-0.84 | -1.90 | 0.581 | (3.036)", "-0.39 | -0.87 | 0.129 | 2.020", "0.00 | 0.00 | 0.000 | 1.124", "0.25 | 0.56 | 0.058 | 0.657", "0.50 | 1.13 | 0.236 | 0.303", "0.75 | 1.69 | 0.545 | 0.079", "1.00 | 2.26 | 0.992 | 0.000", "1.34 | 3.01 | 1.822 | 0.155", "1.66 | 3.74 | 2.854 | 0.616", "1.98 | 4.46 | (4.021) | 1.416", "2.30 | 5.19 | – | 2.616"]}, "host_crystal": {"primitive_cell_Å": ["0.0000 3.0398 0.0000", "-1.3888 0.0000 5.6410", "6.1283 -1.5199 0.0022"], "supercell_matrix": [[-2, -2, -1], [-4, 1, 0], [1, -1, -2]], "nearest_image_Å": 12.6, "means_over_directions_in_r²SCAN": {"optical_permittivity": 3.78, "static_permittivity": 11.0, "mean_longitudinal_optical_phonon_meV": 80}, "masses_of_one_band_and_valley_in_HSE06": {"electron": {"density_of_states": 0.27, "harmonic_mean": 0.27}, "hole": {"density_of_states": 3.7, "harmonic_mean": 3.6}}}, "notes_on_the_results": {"notes_with_values_in_HSE06_unless_they_name_another_method": ["This Be_Ga–C_O(+2) lies 0.25 eV above the lowest that was found at that charge, which lies on site 1 of Ga's 2 kinds (4 O at a mean 1.84 Å in the crystal) and site 1 of O's 3 kinds (3 Ga at a mean 1.91 Å in the crystal). The level between the two charges' lowest states, which needs a change of site, is at 2.55 eV from the valence band's edge.", "In Be_Ga–C_O(+2), C has left its site.", "Be_Ga–C_O(+2) is never the lowest charge (a negative U), by at least 0.40 eV: +3 and +1 are equal at 2.95 eV from the valence band's edge, though their lowest states and its own aren't all on one kind of site.", "In Be_Ga–C_O(+1), C has left its site."]}, "run_times": ["HSE06 relaxation and search for lower electronic states in our DFT code, 4 runs (170 atoms): 26 to 45 s each on one H100.", "HSE06 in our DFT code: both charges' relaxations, the points of both curves, and the searches for lower electronic states (170 atoms): 225 s on one H100.", "HSE06 relaxation of the perfect supercell, and band edges in the primitive cell, in our DFT code (170 atoms): 19 s on one H200.", "HSE06 electron–phonon couplings with the band edges in our DFT code (170 atoms): 167 s on one H100.", "DD-r²SCAN in our DFT code: both charges' relaxations, the points of both curves, and the searches for lower electronic states (170 atoms): 282 s on one H100.", "DD-r²SCAN relaxation of the perfect supercell, and band edges in the primitive cell, in our DFT code (170 atoms): 17 s on one H200.", "HISS in our DFT code: both charges' relaxations, the points of both curves, and the searches for lower electronic states (170 atoms): 312 s on one H100.", "HISS relaxation of the perfect supercell, and band edges in the primitive cell, in our DFT code (170 atoms): 51 s on one H200.", "r²SCAN in our DFT code: both charges' relaxations, the points of both curves, and the searches for lower electronic states (170 atoms): 1,076 s on 32 vCPUs (Intel Xeon 6975P-C).", "r²SCAN relaxation of the perfect supercell, and band edges in the primitive cell, in our DFT code (170 atoms): 20 s on 32 vCPUs (AMD EPYC)."]}